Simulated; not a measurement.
{"formula": "CaPaUS6", "space_group": "P-31c", "property": "Bader charges", "method": {"name": "r²SCAN+rVV10, with Bader's analysis of the density", "program": "our DFT code", "known_error": "In our tests on over 100 crystals, our DFT code's and VASP's mean charges of an element differed by 0.01 e in the median, and by about 0.3 e at most, in perchlorates, where our DFT code's match a calculation with all the electrons."}, "notes": ["A Bader charge is not an oxidation state: in a salt it's usually smaller, and in an alloy it also counts how the atoms share the space.", "Our own script averages the atoms' charges, and gives any maximum of the density on a bond between two like atoms of a non-metal or metalloid to those atoms.", "The values leave out spin–orbit coupling.", "The remaining notes are on the crystal's structure and ground state.", "Few compounds of Pa have been made, so a missing competing phase is likelier than usual.", "A partly filled 5f shell has several states in r²SCAN, and a calculation can end in one that is up to 0.1 eV per atom above the lowest, with another gap and another ranking of the magnetic orders.", "The ground state's moments on uranium are the spins alone, without the orbital moments that spin–orbit coupling brings. The real moments on uranium, and their order, may be quite different, or they may vanish.", "r²SCAN puts the filled 5f levels of uranium too high and the empty ones too low, so the real gap may be much wider than r²SCAN's.", "With spin–orbit coupling a gap in r²SCAN+rVV10 is usually too narrow, so it needn't be nearer the real one than the gap without.", "r²SCAN+rVV10 can choose the wrong magnetic order, or give one to a crystal that really has none."], "caution": "The crystal's structure or ground state is in some doubt; see the notes after the results.", "values": {"mean_charges_e": {"Ca": 1.59, "Pa": 2.37, "U": 2.2, "S": -1.03}, "mean_basin_volumes_Å3": {"Ca": 14.5, "Pa": 18.7, "U": 18.3, "S": 31.4}}, "structure": {"cell": {"a": 6.856, "c": 11.795}, "sites": [["Ca", "2b", 0, 0, 0], ["Pa", "2c", "1/3", "2/3", 0.25], ["U", "2d", "2/3", "1/3", 0.25], ["S", "12i", 0.0029, 0.3593, 0.6292]], "relaxed_in": "r²SCAN+rVV10", "starting_structure": "a calculated one from the Alexandria database"}, "ground_state": {"method": "r²SCAN+rVV10", "program": "our DFT code", "energy_above_hull_meV_per_atom": 78, "magnetic_order": "ferromagnetic", "kind_of_order_is_decided_in_this_method": false}, "notes_on_the_results": {"notes": ["The remaining notes are on the crystal's structure and ground state.", "The magnetic order is undecided, since the lowest states are too close to rank with confidence."]}, "run_times": {"this_property": ["Our DFT code, r²SCAN+rVV10 single point with Bader charges (18 atoms, 96 k-points, spin-polarised): 1.9 min on 16 vCPUs (Intel Xeon)."]}}